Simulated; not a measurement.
{"material": "amorphous Hf₉₀Y₁₀ oxide", "nominal_atomic_percent": {"Hf": 30.51, "O": 66.1, "Y": 3.39}, "how_its_cells_were_made": "The learned potential PET-MAD-S 1.6 cooled 6 melts of about 100 atoms (starting temperature 4300 to 4500 K) at 95 to 280 K/ps, with its pressure corrected to DFT's, to 45% of their starting temperature, and then to 300 K in a few ps. VASP, in r²SCAN+rVV10 without spin, then relaxed each glass's atoms and volume at 0 K. Springs kept the hot anions from pairing. So fast a quench leaves more disorder than a real glass has, and the composition may really crystallise or unmix.", "cell": "Number 3 of 6. One cell's values scatter about the glass's.", "atoms_in_the_cell": {"Hf": 30, "O": 66, "Y": 4}, "structure": {"method": "A learned potential's quench, last relaxed in r²SCAN+rVV10 by our DFT code.", "cubic_cell_side_angstrom": 10.605, "positions_angstrom": {"Hf": [[2.42, 2.11, 7.3], [8.76, 6.96, 3.15], [10.09, 6.94, 10.05], [3.86, 4.08, 0.12], [9.73, 0.37, 9.64], [0.09, 9.03, 1.6], [0.24, 4.09, 2.08], [5.27, 1.75, 2.69], [6.71, 6.79, 9.16], [3.48, 9.61, 2.5], [2.02, 1.44, 1.09], [5.38, 1.15, 6.23], [7.41, 3.98, 4.43], [3.64, 10.47, 9.19], [5.27, 6.38, 3.04], [8.45, 6.84, 6.57], [3.26, 7.58, 0.03], [9.11, 1.47, 2.65], [7.12, 9.92, 8.11], [8.18, 3.2, 7.69], [5.35, 4.64, 6.96], [0.12, 3.5, 9.39], [10.48, 3.97, 5.38], [3.12, 4.24, 4.52], [7.33, 4.09, 0.95], [4.53, 8.1, 6.48], [5.86, 1.95, 9.54], [1.09, 8.87, 7.76], [9.43, 9.77, 5.62], [6.62, 9.49, 4.04]], "O": [[7.41, 5.3, 2.76], [3.45, 4.03, 6.51], [0.51, 1.96, 2.36], [7.59, 5.79, 0.01], [7.79, 0.52, 9.98], [4.32, 1.61, 8.02], [5.02, 5.16, 1.39], [8.85, 6.78, 8.52], [1.49, 10.28, 2.23], [2.13, 3.58, 1.12], [9.1, 7.75, 1.22], [5.87, 5.44, 4.97], [3.95, 7.71, 1.98], [0.87, 6.97, 8.62], [7.43, 3.28, 9.63], [10.32, 8.46, 3.52], [5.51, 0.61, 4.34], [3.08, 9.92, 0.43], [3.36, 6.08, 3.94], [5.59, 10.47, 9.67], [1.27, 5.43, 5.75], [1.91, 3.63, 8.61], [4.63, 3.43, 3.53], [9.13, 10.09, 7.68], [9.94, 4.35, 7.67], [6.73, 7.9, 7.22], [3.64, 1.84, 10.39], [5.38, 10.23, 2.12], [0.03, 9.13, 9.68], [0.67, 1.67, 10.2], [6.77, 7.81, 2.63], [10.58, 5.07, 0.06], [6.87, 1.44, 7.76], [3.06, 5.73, 9.96], [5.14, 8.16, 4.62], [5.01, 3.94, 8.96], [7.25, 10.3, 5.88], [3.38, 1.49, 5.62], [8.15, 8.16, 4.83], [1.29, 7.63, 0.8], [1.91, 0.31, 8.14], [4.93, 9.89, 7.23], [10.2, 7.86, 6.38], [9.58, 2.05, 8.49], [7.23, 5.17, 7.53], [9.14, 3.19, 1.11], [9.48, 3.48, 3.6], [2.51, 7.78, 6.51], [5.72, 2.7, 0.86], [6.11, 3.04, 5.95], [1.4, 3.72, 3.82], [9.83, 0.65, 4.33], [7.22, 2.52, 2.99], [4.61, 6.4, 7.58], [7.84, 10.41, 2.76], [3.32, 1.2, 2.71], [8.61, 3.01, 5.78], [5.27, 7.66, 10.23], [10.49, 5.88, 2.94], [0.89, 2.38, 6.06], [7.58, 8.57, 9.54], [8.8, 5.56, 5.05], [2.65, 9.27, 4.23], [9.68, 0.1, 1.09], [2.99, 8.58, 8.83], [0.78, 9.98, 6.03]], "Y": [[2.33, 5.72, 7.73], [6.97, 9.37, 0.82], [1.53, 0.74, 4.39], [1.42, 7.38, 4.58]]}}, "density": {"method": "The volume that VASP's r²SCAN+rVV10 gave after the learned potential's quench.", "known_error": "It was 4% from the measured density (root mean square) in 45 oxide glasses and dense films.", "g_per_cm3": 9.42}, "thermal_conductivity": {"method": "Calculated by the harmonic theory of Allen and Feldman, in r²SCAN+rVV10 without spin, by our plane-wave PAW DFT code. That relaxed the cell's atoms again at its volume, to 0.003 eV/Å, and found its force constants by perturbation theory, at 500 eV and Γ. They were interpolated to 4×4×4 wavevectors, with the long-ranged forces of the Born charges. A mode's diffusivity sums its couplings to the others by the heat flux, and we gave that sum's delta function a Gaussian's standard deviation of 1.1 meV, which is four spacings of the lower half of the modes. The modes have Bose–Einstein statistics, and the structure is frozen at every temperature. Anharmonicity, the long free paths of sound waves, any electrons' heat and a film's interfaces are left out.", "known_error": "It usually reads low, and it failed its check on films. For about 55 bulk oxide glasses at room temperature, it gave a median 0.8 of the measured value, and 0.65 to 1.1 for eight in ten. About a quarter of those were measured as diffusivities, which we multiplied by our own heat capacities. For 19 oxide and nitride films the median was 0.8 too, but that range was 0.5 to 1.6, and it predicted the changes between one laboratory's films no better than assuming none. In–Zn and In–Ga–Zn oxides read 0.45 to 0.75, and no oxide of Hf or Zr could be checked. Other temperatures are nearly unchecked, and the cold values can be much lower still, as Si₃N₄'s was at 100 K.", "at_300_k_w_per_m_k": 0.91, "along_x_y_and_z_at_300_k_w_per_m_k": [0.879, 0.894, 0.955], "by_temperature_w_per_m_k": {"100 K": 0.447, "150 K": 0.62, "200 K": 0.749, "250 K": 0.843, "300 K": 0.91, "400 K": 0.992, "500 K": 1.04, "600 K": 1.07}}, "dielectric_response": {"method": "Perturbation theory in r²SCAN+rVV10 by our DFT code, on a shifted 2×2×2 mesh, with the ions' part from the harmonic modes at Γ. One soft mode can dominate that part in a cell.", "known_error": "These weren't themselves checked against measurements. In 356 oxide cells both constants were a median 2% above those of a method in VASP, whose static constant erred by about 25% against measured oxides. That one was 1.6 to 1.8 times too high for five of nine films with much La or Zr, and only 0.4 to 0.6 of the four highest measured constants, those of Nb₂O₅, SrTa₂O₆, LaLuO₃ and a bismuth borate.", "electronic_dielectric_constant": 4.55, "static_dielectric_constant": 24.9, "mean_born_charges_e": {"Hf": 5.05, "O": -2.54, "Y": 4.05}}, "notes_on_the_results": {"remarks": ["1 of the 6 melts showed Bragg peaks at first, and ended amorphous only when cooled again, faster."]}, "run_times": ["r²SCAN+rVV10 relaxation, perturbation theory with a field and Allen–Feldman sums in our DFT code (100 atoms): 1,032 s on 16 vCPUs (AMD EPYC)."]}